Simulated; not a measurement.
{"material": "Pnma YScO₃(001) on Fm-3m Au(110)", "what": "A dielectric film's permittivity, and the inverse capacitance of its ideal interface, calculated in r²SCAN+rVV10", "check_against_measurements": "The interface capacitance from this method failed its check against measurements, so it is only an ideal, abrupt interface's and shouldn't be taken for a real device's. On six measured capacitors it did worse than guessing, being about 60 m²/F too low for two of amorphous Al₂O₃, for which sapphire stood in, and from 7 too low to 9 too high for the others. The permittivities were far better than guessing, but also missed the bars that were set beforehand: the static one through a few crystals with soft modes, and the electronic one narrowly.", "cell": {"method": "Both lattices are from r²SCAN+rVV10 in VASP, and the electrode is strained to fit the film. This is the pair's smallest fit, whose faces needn't be those that would grow. The learned potential PET-MAD, with D3's dispersion, relaxed 32 placings and chose the endings and how the two lie. r²SCAN+rVV10 in our DFT code then relaxed the stack to 0.01 eV/Å, within any symmetry that it nearly had, and with the electrode's last 3 Å held where that potential left it. The DFT runs have no spin. It wasn't searched for unstable modes, and nothing tests whether the two would react.", "film": {"bulk_lattice_lengths_A": [5.715, 7.888, 5.417], "atoms": 90, "thickness_between_outer_atoms_A": 23.1, "plane_at_the_interface_before_relaxing": "3 O"}, "electrode": {"bulk_lattice_lengths_A": [4.112, 4.112, 4.112], "atoms": 28, "thickness_between_outer_atoms_A": 9.1, "plane_at_the_interface_before_relaxing": "4 Au", "strain_in_the_plane": "−1.7% and −4.1%"}, "shortest_distance_across": "2.16 Å, from the electrode's Au to the film's O"}, "definitions": "The permittivity is along the film's normal. For a film of thickness t, 1/C per area is t/(ε ε₀) plus this one interface's inverse capacitance, and a capacitor's other interface adds its own. t counts from where the film would begin if all its atoms had the density of its middle, and each Å by which that plane is moved into the film adds 11.29/ε m²/F. A negative value only means that the film acts thinner than t. The added oxide thickness is the same quantity in Å of SiO₂. The electrode's imperfect screening is included. A small part of that, the Fermi level's rise within its bands, was worked out from its levels outside the program. Here t counts from 1.41 Å above the electrode's highest atom. Our DFT code's own output counts t from the input's dielectric_boundary, midway between the two sides, and lacks that small part, so it prints another value.", "with_relaxed_ions": {"method": "r²SCAN+rVV10, on 5×4 k-points with 0.15 eV of Gaussian smearing. A charged sheet over the film draws in 3×10¹² electrons per cm², and the values come from a straight line through the potential's change in the film. The ions relax in its field, at 0 K, with the film free along its normal and in shear but clamped in its plane. Constant forces cancel those that the first relaxation left.", "program": "Our DFT code (PAW, 500 eV)", "known_error": "The permittivity was a median of 4% from measurements at room temperature, on 39 crystals, but four of the five measured above 30 came out 18 to 110% too high. The inverse capacitance failed its check, and in trials on about 40 stacks a thicker film, a tighter relaxation or an electrode's finer k-mesh moved it by up to 0.8 m²/F, but for one that then fell into another structure.", "warnings": ["Some of these results are doubtful; see the notes after them."], "errors_from_the_lines_bend_and_any_leak_alone": {"permittivity": 2.0, "inverse_capacitance_m2_per_F": 0.4}, "static_permittivity": 24.0, "inverse_interface_capacitance_m2_per_F": 0.2, "added_oxide_thickness_A": 0.1, "notes_on_the_results": {"warnings": ["The gate stack's results may be inaccurate because the permittivity varies by 7.5% near the middle of the film. Use a thicker film of one material."]}}, "with_frozen_ions": {"method": "r²SCAN+rVV10, on 5×4 k-points with 0.15 eV of Gaussian smearing. A charged sheet over the film draws in 3×10¹² electrons per cm², and the values come from a straight line through the potential's change in the film. The ions are frozen.", "program": "Our DFT code (PAW, 500 eV)", "known_error": "The permittivity was 5% too high on average, against 36 measured crystals. This inverse capacitance wasn't compared with measurements. A k-mesh twice as fine moved it by up to 0.3 m²/F on ten electrodes. VASP repeated it within 0.5 on five of the six stacks that had a value in both codes.", "errors_from_the_lines_bend_and_any_leak_alone": {"permittivity": 0.003, "inverse_capacitance_m2_per_F": 0.02}, "electronic_permittivity": 4.44, "inverse_interface_capacitance_m2_per_F": 0.3, "added_oxide_thickness_A": 0.1}, "bulk_crystal": {"method": "The dielectric response of the film's bulk crystal in r²SCAN+rVV10, along the film's normal, at 0 K and in a fixed cell", "program": "our DFT code", "known_error": "Against measurements, the electronic value was 5% too high on average (41 crystals). The static one was a median of 5% off (43), but up to 60% too high where a mode is soft, and over three times too high in rutile.", "warnings": ["Some of these results are doubtful; see the notes after them."], "pressure_at_this_lattice_GPa": -0.9, "static_permittivity": 23.9, "electronic_permittivity": 4.44, "notes_on_the_results": {"warnings": ["The static dielectric tensor may be off by 0.1% because a polar mode is soft. Rerun with .accuracy('high') and without any SCF tolerance, then compare the two tensors."]}}, "structure": {"about": "As relaxed above. The first 90 atoms are the film's.", "cell_in_the_plane_A": [[5.715, 0.0], [0.0, 7.888]], "symbols": "O O O Y Sc Sc Y O O O O O O Y Sc Sc Y O O O O O O Y Sc Sc Y O O O O O O Y Sc Sc Y O O O O O O Y Sc Sc Y O O O O O O Y Sc Sc Y O O O O O O Y Sc Sc Y O O O O O O Y Sc Sc Y O O O O O O Y Sc Sc Y O O O Au Au Au Au Au Au Au Au Au Au Au Au Au Au Au Au Au Au Au Au Au Au Au Au Au Au Au Au", "positions_A": "2.15 3.75 40.21; 2.15 0.18 40.21; 0.40 5.91 39.93; 3.15 1.96 39.49; 0.29 7.84 39.42; 0.29 3.98 39.42; 2.67 5.91 39.46; 5.42 1.96 39.17; 4.13 4.48 38.37; 4.13 7.34 38.37; 1.15 4.36 37.66; 1.15 7.46 37.66; 2.61 1.96 37.42; 5.42 5.91 36.89; 2.97 7.86 36.73; 2.97 3.95 36.73; 0.47 1.96 36.61; 3.26 5.91 36.03; 4.68 3.37 35.69; 4.68 0.56 35.69; 1.83 3.38 35.07; 1.83 0.55 35.07; 0.40 5.91 34.74; 3.31 1.96 34.13; 0.08 -0.01 34.04; 0.08 3.94 34.04; 2.57 5.91 33.91; 5.48 1.96 33.33; 4.04 4.47 33.01; 4.04 7.35 33.01; 1.19 4.47 32.36; 1.19 7.35 32.36; 2.62 1.96 32.02; 5.43 5.91 31.44; 2.94 -0.01 31.33; 2.94 3.94 31.33; 0.45 1.96 31.23; 3.26 5.91 30.64; 4.70 3.41 30.31; 4.70 0.52 30.31; 1.84 3.41 29.65; 1.84 0.52 29.65; 0.41 5.91 29.33; 3.31 1.96 28.74; 0.08 -0.01 28.63; 0.08 3.94 28.63; 2.58 5.91 28.53; 5.48 1.96 27.94; 4.05 4.47 27.60; 4.05 7.35 27.60; 1.19 4.47 26.96; 1.19 7.35 26.96; 2.62 1.96 26.63; 5.43 5.91 26.04; 2.94 -0.01 25.93; 2.94 3.94 25.93; 0.45 1.96 25.82; 3.26 5.91 25.25; 4.69 3.40 24.89; 4.69 0.53 24.89; 1.83 3.40 24.26; 1.83 0.53 24.26; 0.39 5.91 23.93; 3.31 1.96 23.35; 0.09 -0.01 23.22; 0.09 3.94 23.22; 2.57 5.91 23.12; 5.48 1.96 22.51; 4.03 4.47 22.22; 4.03 7.35 22.22; 1.24 4.49 21.58; 1.24 7.33 21.58; 2.63 1.96 21.20; 5.42 5.91 20.63; 2.95 0.01 20.53; 2.95 3.92 20.53; 0.46 1.96 20.41; 3.23 5.91 19.83; 4.86 3.67 19.74; 4.86 0.26 19.74; 1.82 3.40 18.78; 1.82 0.53 18.78; 0.41 5.91 18.32; 3.04 1.96 17.48; 5.64 0.03 17.94; 5.64 3.90 17.94; 2.59 5.91 17.80; 5.26 1.96 17.56; 3.78 4.19 17.10; 3.78 7.63 17.10; 1.29 3.94 6.00; 2.72 1.96 7.41; 1.29 3.95 8.98; 2.72 1.96 10.46; 1.29 3.85 12.01; 2.69 1.96 13.84; 1.29 4.08 15.07; 1.29 7.88 6.00; 2.72 5.91 7.41; 1.29 7.86 8.98; 2.72 5.91 10.52; 1.29 7.97 12.01; 2.69 5.91 13.41; 1.29 7.74 15.07; 4.15 3.94 6.00; 5.58 1.96 7.41; 4.15 3.96 9.02; 5.58 1.96 10.45; 4.15 3.81 12.12; 5.61 1.96 13.75; 4.18 4.10 14.98; 4.15 7.88 6.00; 5.58 5.91 7.41; 4.15 7.86 9.02; 5.57 5.91 10.52; 4.15 8.01 12.12; 5.61 5.91 13.41; 4.18 7.71 14.98"}, "run_times": ["structure search with the learned potential PET-MAD and D3 (118 atoms): 190 s on 16 vCPUs (Intel Xeon).", "r²SCAN+rVV10 relaxation of the stack in our DFT code (118 atoms): 414 s on 16 vCPUs (AMD EPYC).", "r²SCAN+rVV10 gating of the stack with frozen ions in our DFT code (118 atoms): 736 s on 16 vCPUs (AMD EPYC).", "r²SCAN+rVV10 gating of the stack with relaxed ions in our DFT code (118 atoms): 2,125 s on 32 vCPUs (AMD EPYC).", "r²SCAN+rVV10 dielectric response of the bulk crystal in our DFT code (20 atoms): 73 s on 16 vCPUs (AMD EPYC)."]}